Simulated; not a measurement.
{"formula": "Sn(SeO3)2", "space_group": "Pa-3", "property": "Mössbauer parameters", "of": {"nucleus": "119Sn"}, "method": {"name": "r²SCAN", "program": "dft", "known_error": "In our tests its isomer shifts missed 27 measured ones by 0.12 mm/s on average, and its splittings were typically a quarter off, and too large for tin(II)."}, "notes": ["The parameters are for atoms at rest. Velocities are for the γ ray of 23.87 keV. The splitting has the sign of eQVzz, for the excited level's tabulated quadrupole moment Q of −132 mb (Stone, IAEA, INDC(NDS)-0833, 2021).", "The isomer shift is against CaSnO₃ or SnO₂, from the density at the nucleus by a straight line that is fitted to the measured shifts of 27 sites. How well it ranks similar crystals hasn't been tested.", "Spin–orbit coupling is left out, which can move the gradients at and beside Sn. In our tests it moved some heavy elements' by next to nothing, and Bi's in Bi₂Se₃ by over half.", "The remaining notes are on the crystal's structure and ground state.", "The gap in r²SCAN is typically 20 to 30% too narrow, by our tests."], "structure": {"cell": {"a": 8.226}, "sites": [["Sn", "4a", 0, 0, 0], ["Se", "8c", 0.3332, 0.3332, 0.3332], ["O", "24d", 0.0332, 0.7446, 0.465]], "relaxed_in": "r²SCAN", "starting_structure": "a calculated one from the Materials Project"}, "values": {"sites": {"Sn": {"isomer_shift_mm_per_s": 0.0, "quadrupole_splitting_mm_per_s": -0.08, "Vzz_1e21_V_per_m2": 1.02, "asymmetry": 0, "Vzz_axis": "along ⟨111⟩"}}}, "ground_state": {"method": "r²SCAN", "program": "dft", "energy_above_hull_meV_per_atom": 0, "magnetic_order": "none"}, "notes_on_the_results": {"notes": ["By Löwdin's projections, Sn's valence shell holds 0.80 s and 1.45 p electrons, of which the p orbital along the axis of Vzz holds 0.48 electrons, and the two across it 0.48 each on average. These counts move charge from anions to cations, so they compare only between sites with like neighbours, and to about 0.03 electron. In our tests an imbalance of under 0.2 electron followed the gradient poorly. In a few test crystals an s electron was worth about +3.6 mm/s of shift, and a p electron −0.4."]}, "run_times": {"this_property": ["r²SCAN single point with electric field gradients (36 atoms, 5×5×5 k-mesh): 9 s on 16 vCPUs (AMD EPYC).", "r²SCAN single point (36 atoms, 5×5×5 k-mesh): 19 s on 16 vCPUs (AMD EPYC).", "Together these used 7.5 vCPU-minutes."]}}